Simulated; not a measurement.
{"material": "amorphous Ti₄₈Ta₂₅Hf₇Te₂₀ oxide", "nominal_atomic_percent": {"Hf": 2.24, "O": 68.0, "Ta": 8.0, "Te": 6.4, "Ti": 15.36}, "how_its_cells_were_made": "The learned potential PET-MAD-S 1.6 cooled 6 melts of about 100 atoms (starting temperature 4000 to 4300 K) at 87 to 94 K/ps, with its pressure corrected to DFT's, to 45% of their starting temperature, and then to 300 K in a few ps. VASP, in r²SCAN+rVV10 without spin, then relaxed each glass's atoms and volume at 0 K. Springs kept the hot anions from pairing. So fast a quench leaves more disorder than a real glass has, and the composition may really crystallise or unmix.", "cell": "Number 4 of 6. One cell's values scatter about the glass's.", "atoms_in_the_cell": {"Hf": 3, "O": 68, "Ta": 8, "Te": 6, "Ti": 15}, "structure": {"method": "A learned potential's quench, last relaxed in r²SCAN+rVV10 by our DFT code.", "cubic_cell_side_angstrom": 11.098, "positions_angstrom": {"Hf": [[1.63, 9.1, 3.52], [3.58, 8.58, 8.21], [6.66, 7.52, 6.06]], "O": [[3.73, 7.21, 1.76], [3.39, 2.47, 2.99], [7.07, 7.58, 10.39], [10.64, 5.53, 0.21], [10.35, 9.86, 10.07], [8.07, 10.21, 0.31], [9.58, 7.32, 9.27], [5.78, 3.04, 10.07], [5.73, 1.13, 8.26], [0.4, 1.02, 6.36], [1.6, 3.73, 10.29], [5.89, 9.29, 1.92], [6.82, 3.75, 3.36], [10.51, 8.72, 3.91], [1.24, 5.84, 8.69], [9.95, 5.08, 7.78], [3.55, 9.61, 0.92], [7.53, 5.91, 5.15], [7.46, 0.05, 6.53], [8.6, 8.4, 5.82], [4.1, 4.52, 0.52], [0.09, 2.0, 1.04], [2.18, 6.22, 0.14], [7.92, 10.59, 3.08], [3.22, 5.11, 3.57], [6.2, 4.3, 7.92], [5.44, 0.51, 0.55], [3.41, 3.83, 8.65], [8.53, 7.38, 3.09], [7.66, 9.78, 8.86], [3.43, 0.24, 5.37], [4.99, 6.83, 5.08], [9.47, 2.28, 5.73], [2.8, 1.41, 7.85], [1.58, 7.17, 4.09], [5.43, 9.02, 7.17], [3.48, 1.86, 10.93], [0.06, 4.58, 5.23], [1.27, 11.07, 2.78], [6.9, 6.8, 7.89], [1.14, 8.47, 1.61], [2.05, 10.04, 7.88], [9.54, 10.64, 5.0], [0.81, 3.41, 7.39], [9.41, 7.92, 0.77], [2.39, 5.41, 6.27], [5.6, 1.27, 3.83], [10.26, 10.11, 7.39], [6.61, 8.68, 4.31], [2.04, 8.58, 9.84], [1.43, 4.37, 1.92], [10.07, 3.36, 10.17], [3.88, 6.76, 9.04], [4.54, 10.1, 9.31], [1.88, 11.04, 10.66], [0.07, 7.3, 6.56], [7.45, 1.62, 1.78], [3.6, 8.77, 3.81], [0.28, 2.43, 3.65], [4.81, 2.7, 6.15], [8.95, 1.49, 8.33], [0.38, 1.22, 9.19], [2.24, 2.71, 5.2], [8.97, 5.13, 2.2], [8.07, 5.11, 9.92], [1.17, 9.79, 5.43], [6.01, 6.44, 2.57], [2.94, 7.97, 6.49]], "Ta": [[10.54, 8.94, 5.89], [0.48, 5.47, 6.88], [3.08, 6.7, 5.13], [9.28, 0.56, 6.61], [8.6, 8.71, 10.22], [5.06, 2.92, 8.06], [7.43, 5.59, 3.35], [3.81, 10.97, 10.81]], "Te": [[10.83, 0.96, 2.59], [5.01, 2.71, 0.61], [10.1, 6.72, 1.99], [9.77, 1.5, 10.0], [6.43, 5.93, 9.46], [7.34, 1.93, 3.62]], "Ti": [[2.72, 5.43, 9.59], [5.2, 8.14, 3.08], [2.47, 8.11, 0.54], [4.02, 1.83, 4.78], [0.14, 2.76, 5.62], [8.45, 9.12, 3.99], [0.91, 10.12, 9.48], [6.34, 10.52, 7.9], [9.77, 5.55, 9.53], [2.01, 0.15, 6.51], [2.13, 3.54, 3.56], [1.77, 2.58, 8.68], [6.92, 10.76, 1.49], [0.36, 3.85, 0.45], [3.13, 5.5, 1.68]]}}, "density": {"method": "The volume that VASP's r²SCAN+rVV10 gave after the learned potential's quench.", "known_error": "It was 4% from the measured density (root mean square) in 45 oxide glasses and dense films.", "g_per_cm3": 5.53}, "thermal_conductivity": {"method": "Calculated by the harmonic theory of Allen and Feldman, in r²SCAN+rVV10 without spin, by our plane-wave PAW DFT code. That relaxed the cell's atoms again at its volume, to 0.003 eV/Å, and found its force constants by perturbation theory, at 500 eV and Γ. They were interpolated to 4×4×4 wavevectors, with the long-ranged forces of the Born charges. A mode's diffusivity sums its couplings to the others by the heat flux, and we gave that sum's delta function a Gaussian's standard deviation of 1.1 meV, which is four spacings of the lower half of the modes. The modes have Bose–Einstein statistics, and the structure is frozen at every temperature. Anharmonicity, the long free paths of sound waves, any electrons' heat and a film's interfaces are left out.", "known_error": "It usually reads low, and it failed its check on films. For about 55 bulk oxide glasses at room temperature, it gave a median 0.8 of the measured value, and 0.65 to 1.1 for eight in ten. About a quarter of those were measured as diffusivities, which we multiplied by our own heat capacities. For 19 oxide and nitride films the median was 0.8 too, but that range was 0.5 to 1.6, and it predicted the changes between one laboratory's films no better than assuming none. In–Zn and In–Ga–Zn oxides read 0.45 to 0.75, and no oxide of Hf or Zr could be checked. Other temperatures are nearly unchecked, and the cold values can be much lower still, as Si₃N₄'s was at 100 K.", "cautions": ["Some of these results are doubtful; see the notes after them."], "at_300_k_w_per_m_k": 0.699, "along_x_y_and_z_at_300_k_w_per_m_k": [0.634, 0.757, 0.707], "by_temperature_w_per_m_k": {"100 K": 0.356, "150 K": 0.487, "200 K": 0.581, "250 K": 0.649, "300 K": 0.699, "400 K": 0.764, "500 K": 0.801, "600 K": 0.824}, "notes_on_the_results": {"cautions": ["In this cell, some interpolated modes away from Γ are imaginary, and are left out."]}}, "dielectric_response": {"method": "Perturbation theory in r²SCAN+rVV10 by our DFT code, on a shifted 2×2×2 mesh, with the ions' part from the harmonic modes at Γ. One soft mode can dominate that part in a cell.", "known_error": "These weren't themselves checked against measurements. In 356 oxide cells both constants were a median 2% above those of a method in VASP, whose static constant erred by about 25% against measured oxides. That one was 1.6 to 1.8 times too high for five of nine films with much La or Zr, and only 0.4 to 0.6 of the four highest measured constants, those of Nb₂O₅, SrTa₂O₆, LaLuO₃ and a bismuth borate.", "electronic_dielectric_constant": 4.54, "static_dielectric_constant": 23.6, "mean_born_charges_e": {"Hf": 5.53, "O": -2.46, "Ta": 6.32, "Te": 4.36, "Ti": 4.91}}, "run_times": ["r²SCAN+rVV10 relaxation, perturbation theory with a field and Allen–Feldman sums in our DFT code (100 atoms): 544 s on 16 vCPUs (AMD EPYC)."]}